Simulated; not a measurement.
{"formula": "Mg2NF", "space_group": "I4_1/amd", "property": "point defect", "of": {"defect": "Li on Mg's site"}, "method": {"name": "r²SCAN supercell at one k-point, searched from several starting structures in PBEsol, corrected for its size, and set against HSE06's band edges", "program": "VASP 6.6.1, with our DFT code for the band edges and the permittivity, and pydefect 0.10.1 for the correction", "known_error": "Twenty-four acceptors' levels were 0.26 eV from measured ones on average, and mostly too deep, and localised holes were up to 0.8 eV too deep; formation energies were 0.5 eV off for Schottky and Frenkel pairs, nearly all in halides, and a like calculation of neutral oxygen vacancies was 0.8 eV off."}, "notes": ["Charges from +1 to −1 were calculated, in a supercell of 72 atoms whose images lie 10.1 Å apart. There, at one mean-value k-point, away from Γ, VASP relaxed ten defect structures with PBEsol, and then, with r²SCAN, the best at each charge that the defect held. A relaxation stops, often at its first step in the second functional, once it is predicted to gain under 4 meV more in the first or 8 meV in the second, and that gain is counted. One that runs out of steps may have up to 50 meV left. The size correction (after Kumagai and Oba) uses a static permittivity of 9.0 to 12.5 by axis.", "The remaining notes are on the crystal's structure and ground state.", "The gap in r²SCAN is typically 20 to 30% too narrow, by our tests."], "caution": "Some of these results are doubtful; see the notes after them.", "values": {"host_band_gap_eV": 3.6, "stable_charges": [0, -1], "further_charges_may_be_stable": true, "transition_levels": [{"charges": "0/-1", "above_valence_band_eV": 1.16, "below_conduction_band_eV": 2.44, "kind": "hole localised at the defect"}], "formation_energy_with_fermi_level_at_valence_band_top_eV": {"0": 2.05, "-1": 3.21}, "formation_energy_with_fermi_level_in_mid_gap_eV": 1.41, "growth_for_these_energies": {"favours_the_defect": "most", "chemical_potentials_from_elements_at_0_K_eV": {"Li": -0.97, "Mg": -0.85}, "in_equilibrium_with": ["N₂ gas at 1000 K and 1 bar", "solid Mg₃NF₃ from the Materials Project", "solid LiF from the Materials Project"]}, "unpaired_electrons": {"0": 1, "-1": 0}, "capture_of_a_carrier": {"charge_before": 0, "captures": "electron", "zero_phonon_line_eV": 2.44, "relaxation_energy_eV": 0.92, "mean_phonon_energy_meV": 62, "huang_rhys_factor": 14.9, "classical_barrier_to_nonradiative_capture_eV": 0.63, "emission_peak_if_radiative_eV": 1.52, "emission_width_at_300_K_eV": 0.62}}, "structure": {"origin_choice": 2, "cell": {"a": 4.173, "c": 10.054}, "sites": [["Mg", "8e", 0, 0.25, 0.0874], ["N", "4a", 0, 0.75, 0.125], ["F", "4b", 0, 0.25, 0.375]], "relaxed_in": "r²SCAN", "starting_structure": "a calculated one from the Materials Project"}, "ground_state": {"method": "r²SCAN", "program": "our DFT code", "energy_above_hull_meV_per_atom": 4, "magnetic_order": "none"}, "notes_on_the_results": {"notes": ["Aligned by the mean electrostatic potential, HSE06's valence-band top lies 0.63 eV below r²SCAN's, and its conduction-band bottom 0.07 eV above r²SCAN's, whose gap is 2.90 eV with the supercell's settings. Unless it is said below, a deep level stays put while those edges move, so its depth changes by that edge's shift.", "At the level (0/−1) the hole is localised on a single N (one with 1 Li and 5 Mg neighbours). Its energy is taken from the orbital that it empties, in the distorted cell with that orbital filled, since r²SCAN would spread it out, and moves with the valence-band top from r²SCAN to HSE06. It isn't known whether the defect can turn positive, since no starting structure put a second hole into the first one's distortion.", "At a charge of −1, it has 2 F at 2.18 Å, 3 N at 2.18 to 2.20 Å and 2 Mg at 2.63 Å, where Mg had 3 N at 2.13 Å, 2 F at 2.12 Å and 2 Mg at 2.73 Å. At a charge of 0 the defect has the localised hole. 63% of its orbital is on one N, with 13% in all on two more N nearby. The first N's 5 bonds to Mg, of 2.09 Å, lengthen by between 0.04 and 0.12 Å, and its bond to Li, of 2.20 Å, lengthens by 0.19 Å.", "These energies put the crystal 4 meV per atom above its competing phases of other formulas, which is within the functional's error, so it is taken as level with them, which narrows the chemical potentials' range or fixes them.", "At a charge of 0 the defect can capture an electron from the conduction-band bottom, which frees 2.44 eV. The atoms then move, by 1.5 amu^½ Å in mass-weighted distance, and give 0.92 eV to phonons, so the emission peaks at 1.52 eV. Of that relaxation, 0.39 eV is the correction for the cell's size, mostly for the ions' polarisation beyond it. The motion and its forces are only those within the cell. By the forces that set off that motion, the phonons' mean energy is 62 meV, and so the Huang–Rhys factor is 15. That makes the band 0.56 eV wide at half its height in the cold, and 0.62 eV at 300 K. The two states' parabolas cross 0.63 eV up, which is the classical barrier to capture without light. Any error in HSE06's gap passes into these energies. Stiff modes rule the phonons' mean energy, so the Huang–Rhys factor is a lower bound. In our tests in GaN, this method's emission peaks were 0.15 to 0.9 eV too low.", "By this method a hole also traps itself in the perfect crystal, by 0.33 eV, so no more than the rest of its depth binds it to the defect.", "F₂ and N₂ are taken as no richer than at 1000 K and 1 bar, and all else is at 0 K. With the Fermi level less than 0.39 eV below the conduction-band bottom its energy is below zero, so it would form until it had pushed the Fermi level back.", "Only the nearest neighbours are listed, so longer bonds may be left out. HSE06 often makes so wide a gap too narrow, by a few tenths of an eV or, in the widest, by over 2 eV, so levels may lie further from one edge or both than is given, and one just inside the true gap may be missed. The edges' error also passes into the formation energies of charged states, and of those with a shallow or localised carrier."]}, "run_times": {"this_property": ["Our DFT code, r²SCAN single point (8 atoms, 128 k-points): 5 s on 4 vCPUs (AMD EPYC).", "Our DFT code, HSE06 single point with band energies (8 atoms, 147 k-points, bands at 2 k-points): 20 s on 16 vCPUs (AMD EPYC).", "Our DFT code, r²SCAN single point with band energies (8 atoms, 243 k-points, bands at 4 k-points): 4 s on 4 vCPUs (AMD EPYC).", "Our DFT code, r²SCAN DFPT Γ-point phonons, permittivity and Born charges with their ground state (8 atoms, 200 k-points, further k-points of its own for the field's response): 12 s on 16 vCPUs (AMD EPYC).", "pydefect, finite-size charge corrections, 16 runs: 2 to 3 s each on 4 vCPUs, summing to 36 s.", "Its runs, timed or not, include those on the perfect crystal, and any on an element, but not those behind its hull of competing phases."]}}